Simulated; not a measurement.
{"formula": "La3SnN2", "space_group": "Pmmn", "property": "surface energy and work function", "of": {"face": "(0 0 1)", "termination": "Sn, with 2 La at 0.43 Å beneath it as cut"}, "method": {"name": "r²SCAN+rVV10 on a slab", "program": "dft", "known_error": "In our r²SCAN tests, work functions were 0.2 eV too low on average and up to 0.7 (37 faces of 16 crystals), and five elements' mean surface energies within 21% of measurement; compounds' are untested."}, "notes": ["The surface stress is rough: in our test on one face of a metal, it went from 0.8 to 1.9 N/m with the mesh and the thickness.", "The slab is bare and stoichiometric. A learned potential (PET-OMat) chose its cut and starting positions, from which r²SCAN+rVV10 relaxed it. A reconstruction may have been missed, and no other thickness was tried.", "The values leave out spin–orbit coupling."], "structure": {"origin_choice": 2, "cell": {"a": 4.149, "b": 12.764, "c": 5.634}, "sites": [["La", "2a", 0.25, 0.25, 0.2093], ["La", "4e", 0.25, 0.0242, 0.753], ["Sn", "2b", 0.25, 0.75, 0.3239], ["N", "4e", 0.25, 0.0624, 0.1623]], "relaxed_in": "r²SCAN+rVV10", "starting_structure": "a calculated one from the Alexandria database", "slab": {"atoms": 24, "thickness_A": 11.3, "surface_cell": {"a": 4.15, "b": 12.76, "gamma": 90.0}}}, "values": {"surface_energy_J_per_m2": 0.78, "work_function_eV": 2.87, "tensile_surface_stress_averaged_over_directions_N_per_m": 0.1, "outer_atoms_move_out_from_slab_middle_A": {"Sn": -0.19}}, "ground_state": {"method": "r²SCAN+rVV10", "program": "dft", "energy_above_hull_meV_per_atom": 48, "magnetic_order": "none"}, "notes_on_the_results": {"notes": ["The cut breaks 7.6 La–La (3.58 Å) and 7.6 La–Sn (3.35 Å) bonds per nm², besides 7.6 La–N (3.36 Å) contacts, for the two new faces together."]}, "run_times": {"this_property": ["The learned potential PET-OMat, first guess at the structure, which DFT may not use (12 atoms): 12 s on 4 vCPUs (AMD EPYC).", "The learned potential PET-OMat, screening and relaxations of candidate slabs, 3 runs (at most 112 atoms): from 32 s (1 face) to 3.6 min (12 faces) on 16 vCPUs (Intel Xeon), summing to 4.9 min.", "r²SCAN+rVV10 relaxation in a fixed cell, 3 runs (cell with vacuum): from 18 s (12 atoms, 63 k-points, 6 steps) to 43 s (24 atoms, 27 k-points, 7 steps) on 16 vCPUs, summing to 84 s.", "r²SCAN+rVV10 single point, 6 runs: from 15 s (12 atoms, 140 k-points, cell with vacuum) to 51 s (24 atoms, 56 k-points, cell with vacuum) on 16 vCPUs, summing to 2.9 min.", "Together these used 2.5 vCPU-hours.", "These runs were for 3 cuts of its faces together."]}}